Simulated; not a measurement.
{"formula": "Ti2PtGa", "space_group": "P4/mmm", "property": "magnetic ground state among collinear orders", "method": {"name": "r²SCAN", "program": "dft", "known_error": "On metals with no moment on V to Ni or in an f shell in our tests, it told rightly whether a magnet has a net moment or is an antiferromagnet in 4 of 7, gave moments to 7 of 18 that have no magnetic order, and made weak magnets' moments several times too large. Its competing phases and elements may have used any of our builds. Put on one zero, their energies agreed within 0.13 meV per atom in nine of ten, but about one magnetic run in fifty ended in another state."}, "notes": ["The moments are spins alone, and a site's is that within a sphere whose radius is about 0.4 of its atom's shortest bond.", "The values with spin–orbit coupling rest on a further run, with no atom moved and the spins started along c. All the others leave it out.", "r²SCAN can give a metal moments that are too large, or that the real one lacks, and can choose the wrong order."], "caution": "Some of these results are doubtful; see the notes after them.", "structure": {"cell": {"a": 3.957, "c": 3.966}, "sites": [["Ti", "2e", 0, 0.5, 0.5], ["Pt", "1a", 0, 0, 0], ["Ga", "1c", 0.5, 0.5, 0]], "relaxed_in": "r²SCAN", "starting_structure": "a calculated one from the Alexandria database"}, "values": {"magnetic_order": "antiferromagnetic", "kind_of_order_is_decided_in_this_method": true, "net_moment_μB_per_formula_unit": 0.0, "site_moments_μB": {"Ti": [0.67, -0.67]}, "with_spin_orbit": {"sizes_of_spin_moments_μB": {"Ti": 0.67}}, "without_it_on_the_same_k_points": {"sizes_of_spin_moments_μB": {"Ti": 0.67}}, "list_of_orders": [{"order": "the ground state's order (spins opposed in none of the Ti–Ti pairs at 2.80 Å and 1/3 at 3.96 Å)", "energy_meV_per_magnetic_atom": -5.8}, {"order": "spins opposed in none of the Ti–Ti pairs at 2.80 Å and 1/6 at 3.96 Å", "energy_meV_per_magnetic_atom": -2.5}, {"order": "parallel spins", "energy_meV_per_magnetic_atom": 0}, {"order": "spins opposed in 1/4 of the Ti–Ti pairs at 2.80 Å and 2/3 at 3.96 Å", "energy_meV_per_magnetic_atom": 0.3}]}, "ground_state": {"method": "r²SCAN", "program": "dft", "energy_above_hull_meV_per_atom": 10}, "notes_on_the_results": {"notes": ["By their coarse meshes of k-points, the list's energies can be several meV off.", "Spins are parallel out to 2.80 Å, and opposed in 1/3 of the Ti–Ti pairs at 3.96 Å and in all at 4.85 Å. The spins form alternating (001) layers, 4.0 Å apart.", "This is the lowest state found from 12 collinear starts. The list's distances and energies, per Ti, are from rougher runs with fewer k-points, on the structure relaxed from parallel spins. With the full k-points, and relaxed only where that promised a gain, this state lies 4.5 meV per Ti below parallel spins. Relaxing this order promised next to no gain, so its structure is the one to which the parallel start relaxed. The list leaves out further states, from +13.4 up."]}}